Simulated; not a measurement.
{"fragment": "F2", "formula": "F2", "face": "Mo(110)", "about": "Part of a network of reactions for the thermal atomic layer deposition of Mo on itself. The slab was cut from the crystal at rev-vdW-DF2's lattice (a = 3.149 Å), and is 6.7 Å thick, with its lowest 50% of atoms held. In rev-vdW-DF2's tests of this slab with Cl, CO and an adatom, a finer k-mesh than the energies' moved an energy of adsorption by up to 0.03 eV (1.5%), a wider cell (where the site was the same) by 0.02 eV (0.8%), and more held layers by 0.02 eV (0.9%), where the percentages are of those energies' mean size. ", "method": "Plane-wave PAW DFT. rev-vdW-DF2 made the structures and vibrations, from starts that learned potentials proposed, and r²SCAN+rVV10, optB88-vdW and RPBE are single points on those structures. optB88-vdW is close kin to rev-vdW-DF2, so their agreement shows little, and RPBE has no dispersion, so it binds large fragments too weakly. A star marks what is adsorbed. Each fragment is alone in its cell on a clean face, where a film that grows is crowded and rough. Energies are electronic, with no zero-point energy unless they say so. The slab is Mo64, with its lowest 32 atoms held, in a cell of 1.12 nm² by 22.5 Å, with a dipole correction. Its k-mesh is 2×2 shifted for structures and 3×3 for energies, which are extrapolated from a Gaussian smearing of 0.2 eV. Each energy had a search for lower electronic states. rev-vdW-DF2's also tested for a magnet, and the other methods have spin only where it found one. Free molecules and solids were relaxed in rev-vdW-DF2 too, in cells and meshes of their own, and each method has one cutoff for them and the slab. Atoms count as bonded within 1.22 times the sum of their covalent radii plus 0.1 Å, and hollows of different stacking aren't told apart. Wavenumbers are with the slab held still, so by the reduced mass the stretch of a bond to one of its atoms is too low, by up to about half where that atom is much the lighter.", "search": "The learned potential PET-MAD relaxed 40 starts, which were made by docking it at random sites. Another learned potential relaxed 48 more starts. DFT relaxed 2 of the proposed structures.", "known_errors": ["Against 9 binding energies of H, O and small molecules on Ru, Rh and Ir, derived from measurements, the mean absolute error was 0.33 eV (29% of the mean size) in rev-vdW-DF2, 0.49 (43%) in r²SCAN+rVV10, 0.33 (29%) in optB88-vdW and 0.29 (25%) in RPBE. In rev-vdW-DF2, all of them were too strong. RPBE's error is mostly that of NH₃ and two alkanes, which it binds too weakly or not at all. In rev-vdW-DF2, 7 differences between them of over 0.2 eV (0.61 on average) were 25% off, and 100% had the right sign. So rev-vdW-DF2 missed our pass mark (0.2 eV and 25%, with differences under 50% off and 85% right in sign). Trends between faces are barely tested. No measured case had a halogen, a precursor or a large ligand, or was on Mo or a compound.", "A random 75 early fragments were searched again, about three times as hard and from another seed. In rev-vdW-DF2 that found a state over 0.1 eV lower (3% of a mean formation energy) in 6 of them, by at most 0.8 eV. The larger ones among them had had about 50 to 65 starts on PET-MAD, where later ones have 112."], "first_starts_that_became_something_else_on_PET-MAD": {"2 F*": 40}, "outcome": "No minimum was found in which it stays whole. In rev-vdW-DF2 the lowest of its starts relaxed to 2 F*.", "run_times": ["a search for a fragment's poses with the learned potential PET-MAD (66 atoms): 83 s on 16 vCPUs (AMD EPYC).", "relaxations with a learned potential, and not DFT (66 atoms): 11 s on one shared H100.", "rev-vdW-DF2 relaxation of a slab, 3 runs (64 to 66 atoms): 29 to 139 s each on 16 vCPUs (AMD EPYC).", "rev-vdW-DF2 single point on a slab, with a search for lower electronic states, 2 runs (64 atoms): 19 to 242 s each on 16 vCPUs (AMD EPYC).", "r²SCAN+rVV10 single point on a slab, with a search for lower electronic states (64 atoms): 123 s on 16 vCPUs (AMD EPYC).", "optB88-vdW single point on a slab, with a search for lower electronic states (64 atoms): 37 s on 16 vCPUs (AMD EPYC).", "RPBE single point on a slab, with a search for lower electronic states (64 atoms): 32 s on 16 vCPUs (AMD EPYC)."]}